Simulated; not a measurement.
{"formula": "Ba4SrF10", "space_group": "I4/m", "property": "Seebeck coefficient against doping and temperature", "of": {"carriers": "electrons"}, "method": {"name": "Boltzmann equation at a constant relaxation time, on HSE06's bands with spin–orbit coupling, as our own script fitted them to its levels and r²SCAN's", "program": "The DFT code and BoltzTraP2 26.3.1", "known_error": "In our only tests with gaps over 1 eV in r²SCAN, on three oxides and TiCoSb, whose gaps reach 2.2 eV, it fell short of all 14 measured coefficients, typically by a third."}, "notes": ["BoltzTraP2 interpolated the bands from 70 k-points that symmetry leaves distinct, and misses further points near the edges by about 3 meV.", "Each mass is that of one parabolic band with as many electrons and the same conductivity or Seebeck coefficient.", "The values without an axis are for grains of all orientations side by side.", "While one sign of carrier conducts, the coefficient depends on how the relaxation time changes with energy, and not on its length. The second set of values has scattering in proportion to the density of states, which in doped crystals missed measurements by more, nearly always falling short, and sometimes had the wrong sign.", "The highest power factor is sought among the dopings of 10¹⁷ to 10²¹ per cm³ that give the coefficient the carriers' own sign, and leave the Fermi level within 0.5 eV of the gap.", "Doping only moves the Fermi level in the static crystal's bands, which is crude at 10²¹ per cm³. Phonon drag and polarons are left out, and whether the crystal can be so doped or so heated isn't calculated.", "The remaining notes are on the crystal's structure and ground state.", "The gap of a halide in r²SCAN is typically 25 to 35% too narrow, by our tests."], "caution": "Some of these results are doubtful; see the notes after them.", "structure": {"cell": {"a": 9.664, "c": 6.119}, "sites": [["Ba", "8h", 0.2024, 0.3991, 0], ["Sr", "2a", 0, 0, 0], ["F", "4d", 0, 0.5, 0.25], ["F", "16i", 0.0967, 0.1931, 0.2406]], "relaxed_in": "r²SCAN", "starting_structure": "a calculated one from the Alexandria database"}, "values": {"net_doping_per_cm3": [1e+18, 1e+19, 1e+20, 1e+21], "seebeck_coefficient_microvolt_per_K": {"300 K": [-405, -214, -71, null], "600 K": [-497, -302, -128, -37], "900 K": [-553, -356, -172, -62]}, "seebeck_coefficient_with_scattering_by_density_of_states_microvolt_per_K": {"300 K": [-356, -171, -46, null], "600 K": [-448, -254, -91, 75], "900 K": [-500, -304, -123, 48]}, "seebeck_coefficient_by_axis_microvolt_per_K": {"a": {"300 K": [-405, -214, -72, null], "600 K": [-497, -302, -128, -8], "900 K": [-550, -353, -168, -30]}, "c": {"300 K": [-406, -216, -69, null], "600 K": [-497, -301, -128, -73], "900 K": [-558, -361, -182, -101]}}, "conductivity_over_relaxation_time_1e18_per_ohm_m_s": {"300 K": [0.055, 0.55, 5.2, null], "600 K": [0.053, 0.53, 5.2, 29], "900 K": [0.051, 0.51, 4.9, 27]}, "conductivity_over_relaxation_time_by_axis_1e18_per_ohm_m_s": {"a": {"300 K": [0.054, 0.54, 5.2, null], "600 K": [0.053, 0.53, 5.2, 24], "900 K": [0.05, 0.5, 4.8, 22]}, "c": {"300 K": [0.056, 0.55, 5.3, null], "600 K": [0.054, 0.54, 5.3, 38], "900 K": [0.052, 0.52, 5.0, 36]}}, "fermi_level_above_the_conduction_band_bottom_eV": {"300 K": [-0.06, 0.01, 0.15, null], "600 K": [-0.17, -0.04, 0.13, 0.49], "900 K": [-0.3, -0.12, 0.1, 0.45]}, "conductivity_mass_in_electron_masses": {"300 K": [0.51, 0.52, 0.54, null], "600 K": [0.53, 0.53, 0.54, 0.97], "900 K": [0.55, 0.56, 0.58, 1.1]}, "seebeck_mass_in_electron_masses": {"300 K": [0.5, 0.51, 0.52, null], "600 K": [0.51, 0.52, 0.53, 0.61], "900 K": [0.53, 0.53, 0.54, 0.7]}, "highest_power_factor_over_relaxation_time_1e10_W_per_m_K2_s": {"300 K": 2.9, "600 K": 8.5, "900 K": 15}, "doping_at_that_power_factor_per_cm3": {"300 K": 3e+19, "600 K": 1e+20, "900 K": 2e+20}, "seebeck_coefficient_at_that_power_factor_microvolt_per_K": {"300 K": -131, "600 K": -126, "900 K": -141}, "gap_of_these_bands_eV": 8.73}, "ground_state": {"method": "r²SCAN", "program": "dft", "energy_above_hull_meV_per_atom": 8, "magnetic_order": "none"}, "notes_on_the_results": {"notes": ["The bands are r²SCAN's, corrected by a fit to HSE06's own levels at 36 k-points. Near the edges the fit misses a point that is left out of it by about 2 meV, on average.", "The bands have a gap of 8.73 eV, against a gap of 7.38 eV in r²SCAN with spin–orbit coupling.", "Within 0.3 eV of their bottom, the conduction bands have minima at Γ (one valley).", "A null Seebeck coefficient at one doping is where the Fermi level would lie over 0.5 eV beyond the gap, which wasn't calculated."]}, "run_times": {"this_property": ["r²SCAN+SOC single point with band energies, 5 runs (15 atoms, 32 k-points): from 9 s (bands at 4 k-points) to 50 s (bands at 60 k-points) on 16 vCPUs (Intel Xeon), summing to 1.9 min.", "Gaussian-process model of a hybrid's correction to the bands, 3 runs: 1 s each on 4 vCPUs (AMD EPYC), summing to 3 s.", "HSE06+SOC single point with band energies, 3 runs (15 atoms, 3×3×3 k-mesh, light settings): from 2.0 min (bands at 12 k-points) to 2.8 min (bands at 9 k-points) on 16 vCPUs (Intel Xeon), summing to 7.5 min.", "BoltzTraP2, band interpolation and Boltzmann transport (15 atoms, 34 bands, 70 irreducible k-points): 10 s on 4 vCPUs (AMD EPYC).", "BoltzTraP2, band interpolation and search for valleys (15 atoms, 34 bands, 70 irreducible k-points): 4 s on 4 vCPUs (AMD EPYC).", "Together these used 2.5 vCPU-hours."]}}